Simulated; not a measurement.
{"material": "amorphous SiO₂/largely crystalline HfO₂ with an oxide layer of 50% Ba and 50% Pa", "family": "dipole layers between amorphous silica and largely crystalline hafnia", "design": {"dopant": "Ba", "codopant": "Pa", "share": 50}, "added_cations_1e14_per_cm2": {"Ba": 3.63, "Pa": 3.63}, "method": "Learned potentials made this structure. NEP89 quenched the two films, and PET-MAD relaxed them, and then, with every mass set to 25 u, melted the middle of the stack at 5000 K, held it at 3200 K for 4.5 ps, cooled it to 1400 K in 9 ps and then to 100 K, and relaxed it. r²SCAN at 500 eV (PAW, Γ point, dipole correction) then relaxed it for up to 12 steps, towards 0.12 eV/Å. Atoms tagged 0 stayed where the potentials put them, and those tagged 2 moved as one body. The undoped stacks' and crystalline oxides' values were calculated beforehand in the DFT code, with the same PAW files. A threshold shift is the vacuum step of a blank, which is the same stack with a layer of HfO₂, less this stack's.", "check_against_measurements": "This method missed its check: for six elements, differences between mean shifts were 0.32 V off, where 0.25 was allowed and predicting no change gives 0.44. That supports a large change's direction, and not its size. The other quantities are unchecked. No measured shift was compared for Ba. No measured shift was compared for Pa.", "limits": "There is no silicon channel, gate metal or fixed charge, and the layer was put at the interface by hand. The potentials have no explicit long-range electrostatics. PET-MAD's energies favour large dipoles more than r²SCAN's do, so it probably exaggerates differences between layers. The slab's free faces can set its gap. The melt's height is fixed by an assumed volume for each oxide, which the added thickness mostly repeats.", "note": "This is one small glass. Its step scatters from glass to glass by 0.6 to 1.2 V, depending on the layer, so only the mean of many is a prediction. A state's shares are as the DFT code divides it among the atoms, and another division would give other shares.", "zero_of_the_shifts": "The blank only adds HfO₂ to HfO₂, which should shift nothing, yet its vacuum step lies 0.26 ± 0.05 V from that of the stack with no layer, for an unknown cause. So the zero of these shifts is unsure by about that much, and those from the blank were mostly more negative than the measured ones.", "threshold_shift_of_all_cells_V": {"mean": -0.665, "standard_error": 0.073, "cells": 128, "mean_from_the_stack_with_no_layer": -0.401}, "r2SCAN": {"vacuum_step_hafnia_less_silica_eV": -1.067, "slab_gap_eV": 2.69, "highest_filled_state_shares": {"O": 0.76, "Si": 0.02, "Hf": 0.0, "Pa": 0.22, "Ba": 0.0}, "lowest_empty_state_shares": {"O": 0.13, "Si": 0.0, "Hf": 0.02, "Pa": 0.85, "Ba": 0.0}, "threshold_shift_V": -0.35, "largest_force_left_eV_per_angstrom": 1.426, "dopants": {"Ba": {"effective_coordination_number": 4.81, "oxygen_bond_angstrom": 2.65, "share_of_its_oxygens_on_Si": 0.61, "share_of_its_oxygens_on_Hf": 0.43}, "Pa": {"effective_coordination_number": 5.42, "oxygen_bond_angstrom": 2.179, "share_of_its_oxygens_on_Si": 0.35, "share_of_its_oxygens_on_Hf": 0.52}}, "Si_O_Si_bridges": 40, "oxygens_on_one_Si": 16, "O_O_bonds": 0}, "structure_from_the_learned_potentials": {"cell_angstrom": [10.5, 10.5, 30.0], "elements": "O O O O O O Si O O O O O Si Si O O Si O O Si O O Si Si O O O Si O Si Si O O O O O Si O O O Si O O Si Si Si O Si Si Si Si Si O O Si Si O O O O O Si O O Si O O O O O O O Hf O Hf Hf O Hf Hf Hf O Hf O O O O O O O Hf Hf O Hf Hf O O O O Hf O O O Hf O O O O Hf O O O O O Hf O O O Hf Hf Hf O Hf O O O Hf Hf O O O O O O O O O O Hf Hf O O O Hf O O O O O O O O Pa Pa O Pa O O Ba Pa Ba O O O Ba O Ba", "tags": "1101110100001111010000111111010101100110101000101111100111111001100000012111212122221221212121112122112121121112211121111222212211221222212111221111111111111111111111", "positions_angstrom": [[6.988, 0.926, 15.182], [2.242, 7.971, 11.606], [5.738, 10.232, 6.343], [8.24, 3.555, 13.906], [8.843, 6.179, 13.991], [4.223, 0.337, 10.812], [6.43, 6.566, 7.572], [9.712, 1.483, 11.883], [1.25, 0.537, 7.456], [0.655, 1.933, 5.336], [3.642, 8.702, 6.782], [6.142, 5.999, 9.093], [3.918, 2.498, 13.996], [4.776, 6.257, 9.98], [10.084, 1.324, 9.125], [6.316, 6.881, 13.616], [0.728, 7.141, 7.973], [2.24, 1.795, 9.55], [9.621, 7.134, 5.426], [8.644, 1.46, 8.311], [10.139, 5.967, 7.73], [3.02, 0.403, 5.664], [7.464, 6.68, 14.752], [10.136, 0.043, 12.422], [7.486, 8.244, 15.324], [5.44, 9.331, 12.755], [9.485, 4.543, 11.836], [1.206, 9.522, 14.704], [0.461, 9.756, 5.231], [5.244, 7.702, 12.769], [0.999, 1.764, 8.493], [3.802, 5.048, 10.244], [2.16, 6.698, 7.32], [0.832, 7.41, 9.578], [6.581, 1.029, 11.864], [4.944, 6.432, 6.857], [1.363, 0.512, 5.84], [7.828, 2.43, 9.285], [8.742, 10.192, 17.301], [7.773, 0.113, 8.085], [3.223, 0.411, 9.584], [8.379, 9.39, 5.914], [6.512, 4.008, 11.355], [7.14, 9.61, 6.971], [4.124, 10.233, 6.721], [3.674, 7.267, 7.492], [8.936, 9.916, 13.301], [10.28, 2.947, 6.321], [9.304, 4.712, 13.427], [9.884, 8.998, 17.314], [1.288, 8.675, 10.512], [5.187, 0.345, 12.131], [0.888, 0.11, 13.543], [0.056, 8.493, 7.377], [9.87, 8.713, 5.924], [2.33, 7.337, 13.063], [0.106, 9.484, 11.254], [0.233, 4.233, 14.125], [4.251, 1.11, 13.225], [10.384, 9.428, 15.728], [9.413, 7.48, 17.289], [9.252, 5.818, 6.374], [8.962, 2.128, 6.859], [5.179, 7.109, 11.308], [1.84, 4.558, 14.12], [9.746, 4.379, 5.73], [3.961, 7.389, 9.087], [6.796, 8.162, 7.635], [7.65, 5.815, 6.779], [4.055, 0.388, 8.214], [0.745, 3.134, 7.636], [2.169, 9.694, 9.646], [5.16, 6.708, 23.239], [1.872, 1.41, 17.497], [1.732, 0.462, 19.254], [10.36, 2.961, 20.625], [5.159, 2.824, 24.712], [6.831, 8.321, 20.611], [3.409, 4.12, 24.342], [8.287, 10.008, 15.129], [1.66, 2.824, 24.715], [6.911, 9.371, 24.34], [10.41, 0.341, 22.954], [6.909, 2.87, 22.758], [7.13, 5.531, 15.832], [5.162, 8.076, 24.71], [5.159, 0.016, 24.764], [4.782, 6.916, 17.077], [3.408, 2.869, 22.757], [0.006, 8.346, 20.686], [3.41, 9.37, 24.34], [6.764, 9.75, 19.11], [6.907, 4.12, 24.342], [1.666, 5.532, 19.691], [5.119, 9.521, 20.99], [7.091, 4.507, 18.854], [3.41, 0.342, 22.95], [8.854, 9.511, 20.511], [8.658, 6.706, 23.24], [10.413, 8.121, 22.754], [1.641, 9.475, 20.804], [1.599, 1.688, 21.022], [10.41, 9.368, 24.341], [8.718, 4.275, 20.744], [3.411, 5.593, 22.953], [5.274, 3.375, 14.124], [5.186, 1.803, 21.15], [1.659, 6.706, 23.238], [2.667, 3.363, 13.338], [3.472, 1.718, 19.36], [5.184, 7.027, 20.989], [8.66, 8.075, 24.711], [8.659, 0.017, 24.769], [5.168, 0.46, 19.496], [5.065, 3.936, 17.087], [1.644, 4.192, 21.103], [10.411, 2.868, 22.76], [3.638, 2.468, 17.367], [8.436, 0.539, 19.27], [3.43, 3.14, 20.722], [0.065, 4.343, 18.933], [5.161, 1.457, 23.24], [3.411, 8.119, 22.755], [1.659, 5.266, 24.765], [5.159, 5.266, 24.767], [6.92, 3.226, 20.627], [1.66, 1.456, 23.242], [8.661, 2.826, 24.715], [6.974, 7.069, 18.986], [5.11, 4.282, 20.451], [8.656, 5.266, 24.768], [6.908, 5.592, 22.952], [1.719, 6.952, 21.203], [6.913, 8.121, 22.754], [1.659, 8.075, 24.709], [6.912, 0.344, 22.952], [1.661, 0.016, 24.768], [3.457, 8.324, 20.617], [10.409, 4.12, 24.344], [0.462, 9.352, 18.474], [5.019, 1.078, 17.484], [6.881, 1.813, 19.224], [8.662, 1.458, 23.243], [10.407, 5.592, 22.954], [8.643, 7.012, 21.033], [3.175, 6.835, 19.153], [8.26, 2.974, 16.869], [0.157, 6.856, 19.315], [2.993, 4.186, 18.782], [8.633, 1.741, 21.097], [3.472, 9.692, 19.021], [6.771, 3.256, 15.654], [8.742, 5.827, 19.021], [3.397, 2.066, 15.441], [5.144, 5.655, 18.536], [1.976, 5.765, 13.003], [3.828, 7.536, 13.63], [0.23, 3.004, 16.603], [7.893, 2.786, 11.476], [4.929, 9.705, 15.829], [2.223, 4.861, 15.624], [1.234, 8.004, 14.045], [10.273, 1.508, 19.144], [2.248, 7.199, 16.705], [2.485, 9.585, 15.606], [1.574, 4.408, 10.647]]}, "structure_after_r2SCAN": {"cell_angstrom": [10.5, 10.5, 30.0], "elements": "O O O O O O Si O O O O O Si Si O O Si O O Si O O Si Si O O O Si O Si Si O O O O O Si O O O Si O O Si Si Si O Si Si Si Si Si O O Si Si O O O O O Si O O Si O O O O O O O Hf O Hf Hf O Hf Hf Hf O Hf O O O O O O O Hf Hf O Hf Hf O O O O Hf O O O Hf O O O O Hf O O O O O Hf O O O Hf Hf Hf O Hf O O O Hf Hf O O O O O O O O O O Hf Hf O O O Hf O O O O O O O O Pa Pa O Pa O O Ba Pa Ba O O O Ba O Ba", "tags": "1101110100001111010000111111010101100110101000101111100111111001100000012111212122221221212121112122112121121112211121111222212211221222212111221111111111111111111111", "positions_angstrom": [[7.491, 1.169, 15.572], [2.243, 7.706, 11.662], [5.738, 10.232, 6.343], [8.457, 3.64, 14.079], [9.016, 6.293, 14.012], [4.355, 0.626, 10.771], [6.43, 6.566, 7.572], [9.955, 1.485, 11.983], [1.25, 0.537, 7.456], [0.655, 1.933, 5.336], [3.642, 8.702, 6.782], [6.142, 5.999, 9.093], [4.116, 2.52, 14.245], [4.822, 6.321, 10.011], [10.091, 1.286, 9.121], [6.611, 7.185, 13.398], [0.728, 7.141, 7.973], [2.24, 1.786, 9.549], [9.621, 7.134, 5.426], [8.644, 1.46, 8.311], [10.139, 5.967, 7.73], [3.02, 0.403, 5.664], [7.59, 6.837, 14.626], [10.304, 0.04, 12.572], [7.6, 8.327, 15.372], [5.545, 9.535, 12.628], [9.815, 4.516, 12.027], [1.392, 9.431, 14.828], [0.461, 9.756, 5.231], [5.416, 7.907, 12.634], [0.999, 1.764, 8.493], [3.927, 5.132, 10.494], [2.16, 6.698, 7.32], [0.85, 7.494, 9.561], [6.727, 1.248, 11.914], [4.944, 6.432, 6.857], [1.363, 0.512, 5.84], [7.898, 2.445, 9.336], [8.963, 9.95, 17.516], [7.773, 0.113, 8.085], [3.274, 0.452, 9.616], [8.379, 9.39, 5.914], [6.928, 4.212, 11.596], [7.14, 9.61, 6.971], [4.124, 10.233, 6.721], [3.674, 7.267, 7.492], [9.074, 10.02, 13.491], [10.28, 2.947, 6.321], [9.526, 4.785, 13.584], [10.091, 8.737, 17.414], [1.377, 8.607, 10.622], [5.314, 0.573, 12.084], [1.057, 0.06, 13.702], [0.056, 8.493, 7.377], [9.87, 8.713, 5.924], [2.537, 7.281, 13.153], [0.237, 9.431, 11.427], [0.405, 4.379, 14.414], [4.394, 1.274, 13.23], [10.544, 9.299, 15.822], [9.571, 7.253, 17.397], [9.252, 5.818, 6.374], [8.962, 2.128, 6.859], [5.322, 7.342, 11.172], [2.018, 4.587, 14.498], [9.746, 4.379, 5.73], [3.961, 7.389, 9.087], [6.796, 8.162, 7.635], [7.65, 5.815, 6.779], [4.055, 0.388, 8.214], [0.745, 3.134, 7.636], [2.331, 9.68, 9.882], [5.331, 6.286, 23.454], [2.057, 1.306, 17.722], [1.912, 0.137, 19.392], [10.556, 2.567, 20.833], [5.33, 2.402, 24.927], [7.052, 7.896, 20.798], [3.58, 3.698, 24.557], [8.534, 10.04, 15.367], [1.831, 2.403, 24.929], [7.082, 8.949, 24.555], [10.581, -0.081, 23.169], [7.08, 2.448, 22.973], [7.034, 5.671, 15.548], [5.333, 7.654, 24.925], [5.33, -0.406, 24.979], [5.031, 6.533, 17.46], [3.579, 2.447, 22.972], [0.149, 7.868, 20.908], [3.581, 8.948, 24.555], [6.976, 9.358, 19.35], [7.078, 3.698, 24.557], [1.823, 5.134, 19.848], [5.282, 9.076, 21.155], [7.185, 4.152, 19.228], [3.581, -0.08, 23.165], [9.057, 9.088, 20.708], [8.829, 6.284, 23.455], [10.584, 7.699, 22.968], [1.754, 9.063, 20.927], [1.797, 1.274, 21.221], [10.581, 8.946, 24.556], [8.945, 3.846, 20.881], [3.582, 5.171, 23.168], [5.427, 3.447, 14.368], [5.38, 1.351, 21.363], [1.83, 6.284, 23.453], [2.746, 3.293, 13.776], [3.693, 1.341, 19.557], [5.366, 6.593, 21.132], [8.831, 7.653, 24.926], [8.83, -0.405, 24.984], [5.35, 0.037, 19.679], [5.388, 3.622, 17.294], [1.807, 3.794, 21.279], [10.582, 2.446, 22.975], [3.916, 2.161, 17.597], [8.611, 0.151, 19.521], [3.608, 2.733, 20.945], [0.285, 3.922, 19.091], [5.332, 1.035, 23.454], [3.582, 7.698, 22.97], [1.83, 4.844, 24.98], [5.33, 4.844, 24.982], [7.101, 2.815, 20.862], [1.831, 1.034, 23.456], [8.832, 2.404, 24.93], [7.203, 6.664, 19.175], [5.285, 3.86, 20.81], [8.827, 4.844, 24.983], [7.079, 5.17, 23.167], [1.843, 6.521, 21.41], [7.084, 7.699, 22.969], [1.83, 7.653, 24.924], [7.083, -0.078, 23.167], [1.832, -0.406, 24.982], [3.571, 7.969, 20.825], [10.58, 3.698, 24.559], [0.774, 9.053, 18.453], [5.152, 0.645, 17.674], [7.073, 1.43, 19.419], [8.833, 1.036, 23.458], [10.578, 5.171, 23.169], [8.817, 6.576, 21.219], [3.301, 6.496, 19.398], [8.565, 3.889, 17.119], [0.303, 6.453, 19.445], [3.294, 3.842, 19.057], [8.806, 1.321, 21.323], [3.615, 9.314, 19.21], [7.032, 3.529, 15.835], [8.913, 5.355, 19.096], [3.781, 1.825, 15.641], [5.285, 5.337, 18.95], [2.352, 5.704, 13.351], [4.041, 7.671, 13.545], [0.29, 2.704, 16.722], [8.153, 2.851, 11.479], [5.106, 9.897, 15.575], [2.369, 4.767, 16.018], [1.46, 7.942, 14.154], [10.446, 1.108, 19.36], [2.663, 7.251, 17.01], [2.672, 9.552, 15.724], [1.908, 4.092, 11.141]]}, "run_times": ["melt and quench of 2 cells with the learned potential PET-MAD, 64 runs (166 atoms): 2,533 to 7,048 s each on 4 vCPUs (AMD EPYC, Intel Xeon).", "r²SCAN relaxation, 128 runs (166 atoms): 292 to 1,799 s each on 16 vCPUs (AMD EPYC, Intel Xeon).", "HSE06 single point, 4 runs (166 atoms): 450 to 884 s each on 16 vCPUs (AMD EPYC, Intel Xeon)."]}